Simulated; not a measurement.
{"title": "On bare wurtzite ZnO(10-10), B(CH₃)₃ converts the oxide: one Zn atom leaves with CH₃ ligands, and the rest of the reagent stays", "sort": "conversion", "process": "A model of a step in thermal atomic layer etching. Materials and reagents are varied systematically, so this pair needn't be a known or workable etch.", "surface": "bare wurtzite ZnO(10-10). The reacting atom is one of the top Zn atoms, chosen for its low coordination. It starts with 3 O as neighbours.", "notation": "Each energy is that of its equation's right side less the left, so it's negative where energy is released. What isn't in square brackets is a gas.", "series": [{"series": "On oxides, B(CH₃)₃ converts the oxide: a metal atom leaves with CH₃ ligands, and the rest of the reagent stays", "what_changes": "the surface", "here": "bare wurtzite ZnO(10-10)"}, {"series": "On bare wurtzite ZnO(10-10), M(CH₃)₃ converts the oxide: one Zn atom leaves with CH₃ ligands, and the rest of the reagent stays", "what_changes": "the central atom M", "here": "B"}], "method": {"slab": "The slab was cut from the bulk crystal, with 4 bilayers, of which the lowest 2 are held. Its back is bare and relaxed. For this record DFT relaxed all but the 64 held atoms of the slab's 128 (Zn₆₄O₆₄), in a periodic cell of 12.23 by 12.23 Å at 116° (1.34 nm²) that is 30 Å high.", "dft": "Plane-wave PAW DFT in our DFT code, with a cutoff of 570 eV (around which the plane waves fade out), the Γ point alone, Gaussian smearing of 0.02 eV and a dipole correction. Each gas is one molecule in a box, at the same cutoff. Structures were converged on r²SCAN+rVV10's own forces, to 0.03 eV/Å unless a doubt says otherwise, by our optimiser, in which a learned potential only chooses the next point. Each energy is then a single point with a search for lower electronic states, magnetic ones included. The values in HSE06-D3(BJ), rev-vdW-DF2, RPBE and ωB97M-V are such single points on r²SCAN+rVV10's structures, and not those methods' own minima or saddles. RPBE has no dispersion term, so can put a state that dispersion binds, as it does a large adsorbed molecule, far too high.", "search": "Each changed surface was searched with the potential PET-MAD-S 1.6, learned from r²SCAN without spin, with D3(BJ) added, in 432 relaxations from random starts, short hot dynamics, ligands placed anew and hops of anions. Only forms in which every ligand is whole and bonded to some metal atom or the new centre, and no other metal atom has moved by over 1.6 Å, were counted. Those counts include a deeper search, from new starts and with more moves of anions, for the surface with 1 B in place of its Zn atom, and 1 CH₃ adsorbed. Molecules' shapes and spins were searched with the learned potential OrbMol-v2. DFT relaxed the lowest one or few of each, and its own lowest is given. A lower form may exist."}, "known_errors": ["This sort of step hasn't been checked against measurements on surfaces.", "A search with twice the effort and another seed led DFT to a form of one of the changed surfaces over 0.1 eV lower in 11 of 46 repeated cases (by up to 1.33 eV). Those repeats were made without any deeper search. On halides, slabs with 1.5 to 2.1 times the atoms changed 12 cases' energies by 0.076 eV on average (2.1% of their mean size), and by at most 0.22. VASP, on the same structures and where it found the same total moments, changed 26 cases' energies by 0.035 eV on average (1.3% of their mean size), and by at most 0.18. A finer k-mesh changed 24 cases' energies by 0.007 eV on average (0.2% of their mean size), and by at most 0.08.", "With two or more ligands on the atom, one search alone can miss a far lower form. ", "Molecules and crystals passed our check of the changes between like cases, against measured or tabulated enthalpies, which include the vibrations that these energies lack. r²SCAN+rVV10's mean errors, with their shares of the enthalpies' mean size, were 0.17 eV (5%) for 19 sublimations of halides, 0.10 eV (9%) for 13 gaseous dimers and adducts, 0.31 eV (33%) for 9 gas reactions that each exchange two to four F for Cl (half of it from InF₃ alone) and 0.33 eV (35%) for 4 reactions that form gaseous acetylacetonates. In the first two groups its values mostly lie above the enthalpies. On r²SCAN+rVV10's structures the four shares were 4, 8, 50 and 52% in HSE06-D3(BJ); 11, 10, 39 and 46% in rev-vdW-DF2; 43, 42, 41 and 53% in RPBE; 4, 5, 35 and 24% in ωB97M-V.", "Energies are electronic ones, extrapolated to no smearing, with no zero-point, thermal or entropy terms and no spin–orbit coupling. They hold for this slab and coverage, and the slab's size wasn't varied for this case.", "These are differences between minima. No barrier was calculated, nor any decomposition of the ligands, and each gas is the one written molecule, though some would condense or form larger ones.", "A conversion counts from the free reagent and the bare surface, so it includes the binding of all that stays. The merely adsorbed reagent may lie far lower, so a negative value doesn't show that the oxide is etched."], "values": [{"quantity": "energy of the conversion", "definition": "[the starting surface] + B(CH₃)₃ → [the surface with 1 B in place of its Zn atom, and 1 CH₃ adsorbed] + Zn(CH₃)₂", "eV": {"r²SCAN+rVV10": -0.72, "HSE06-D3(BJ)": -0.75, "rev-vdW-DF2": -1.11, "RPBE": -1.32, "ωB97M-V": -0.97}, "agreement": "The 4 methods with dispersion agree on the sign, and span 0.39 eV, or 54% of r²SCAN+rVV10's value. RPBE, without dispersion, has the same sign as r²SCAN+rVV10."}], "states": {"about": "All of these are r²SCAN+rVV10's, unless a key names another method. An atom's number is its place in the cell, and a bonded neighbour is any atom within about 1.3 times the sum of the covalent radii. A slab's gap and edges are those of the whole thin slab at its k-points, surface states and underside included, so they aren't the material's own. Where a molecule has no bound empty level, its LUMO is a state of its box. The dipole is the whole cell's, and is positive where its positive end is on top. Numbers differ from state to state. Positions are those of the reacting atom, its ligands and their bonded neighbours, or of the atoms around a vacancy, with the vacuum along +z.", "each": [{"state": "the starting surface", "formula": "Zn₆₄O₆₄", "bonded_neighbours_Å": {"Zn115": "O123 1.84, O107 1.91, O110 1.91"}, "bonds_that_tie_it_to_the_surface_Å": {"Zn115": [1.84, 1.91, 1.91]}, "bader_charges_e": {"Zn115": 1.25}, "gap_eV": {"r²SCAN+rVV10": 1.26, "HSE06-D3(BJ)": 2.55}, "band_edges_from_the_vacuum_eV": {"r²SCAN+rVV10": {"highest_filled": -5.91, "lowest_empty": -4.65}, "HSE06-D3(BJ)": {"highest_filled": -6.72, "lowest_empty": -4.17}}, "dipole_e_Å": -0.02, "positions_Å": "O107 -3.77 9.94 14.35; O110 -5.47 7.20 14.35; Zn115 -3.92 8.13 14.97; O123 -2.39 7.18 15.32"}, {"state": "B(CH₃)₃", "formula": "BC₃H₉", "bonded_neighbours_Å": {"B1": "C10 1.57, C2 1.57, C6 1.57"}, "bader_charges_e": {"B1": 2.08, "C10": -0.67}}, {"state": "the surface with 1 B in place of its Zn atom, and 1 CH₃ adsorbed", "formula": "Zn₆₃BCH₃O₆₄", "other_starts_relaxed_by_dft_lie_higher_by_eV": [0.3, 0.3, 0.3], "bonded_neighbours_Å": {"B128": "O122 1.37, O110 1.38, O107 1.44"}, "bonds_that_tie_it_to_the_surface_Å": {"B128": [1.37, 1.38, 1.44]}, "ligands'_bonds_to_metal_atoms_Å": ["CH₃: C129–Zn117 1.93"], "bader_charges_e": {"B128": 2.41, "C129": -0.33, "sum over the ligands": -0.36}, "gap_eV": {"r²SCAN+rVV10": 1.32, "HSE06-D3(BJ)": 2.3}, "band_edges_from_the_vacuum_eV": {"r²SCAN+rVV10": {"highest_filled": -6.05, "lowest_empty": -4.73}, "HSE06-D3(BJ)": {"highest_filled": -6.64, "lowest_empty": -4.34}}, "dipole_e_Å": -0.11, "positions_Å": "O107 -3.85 9.65 14.41; O110 -5.15 7.61 14.32; Zn117 -5.75 5.27 15.85; O122 -2.85 7.51 14.92; B128 -3.96 8.24 14.61; C129 -6.58 6.11 17.38; H130 -6.06 5.79 18.28; H131 -6.51 7.20 17.31; H132 -7.64 5.86 17.46"}, {"state": "Zn(CH₃)₂", "formula": "ZnC₂H₆", "bonded_neighbours_Å": {"Zn1": "C2 1.91, C6 1.91"}, "bader_charges_e": {"Zn1": 0.8, "C2": -0.37, "C6": -0.37}, "homo_lumo_gap_eV": {"r²SCAN+rVV10": 5.96, "HSE06-D3(BJ)": 6.22}, "positions_Å": "Zn1 8.98 8.11 7.89; C2 10.81 7.90 8.39; H3 11.04 8.45 9.31; H4 11.06 6.85 8.56; H5 11.48 8.27 7.61; C6 7.14 8.33 7.39; H7 6.75 7.42 6.91; H8 6.52 8.53 8.26; H9 7.02 9.15 6.69"}]}, "run_times": ["r²SCAN+rVV10 relaxation in our DFT code, with the learned potential PET-MAD choosing the steps, 5 runs (128 to 132 atoms): 30 to 143 s each on 16 vCPUs (AMD EPYC, Intel Xeon).", "r²SCAN+rVV10 single point in our DFT code, with a search for lower electronic states, 5 runs (128 to 132 atoms): 71 to 169 s each on 16 vCPUs (AMD EPYC, Intel Xeon, Intel Xeon 6975P-C).", "search for low forms with the learned potential PET-MAD and D3(BJ), 3 runs (129 to 132 atoms): 1,742 to 2,241 s each on 16 vCPUs (AMD EPYC).", "search for low forms with the learned potential PET-MAD and D3(BJ), 2 runs (128 to 129 atoms): 1,570 to 2,413 s each on 32 vCPUs (AMD EPYC).", "rev-vdW-DF2 single point in our DFT code, with a search for lower electronic states, 2 runs (128 to 132 atoms): 40 to 68 s each on 16 vCPUs (AMD EPYC).", "RPBE single point in our DFT code, with a search for lower electronic states, 2 runs (128 to 132 atoms): 31 to 68 s each on 16 vCPUs (AMD EPYC).", "HSE06-D3(BJ) single point in our DFT code, with a search for lower electronic states (128 atoms): 13 s on one H200.", "ωB97M-V single point in our DFT code, with a search for lower electronic states, 2 runs (128 to 132 atoms): 30 to 34 s each on one H100.", "search for a molecule's low forms with the learned potential OrbMol-v2, 2 runs (9 to 13 atoms): 13 to 21 s each on 8 vCPUs (AMD EPYC, Intel Xeon).", "r²SCAN+rVV10 relaxation of a molecule in our DFT code, with the learned potential OrbMol-v2 choosing the steps, 2 runs (9 to 13 atoms): 19 to 20 s each on 16 vCPUs (AMD EPYC).", "r²SCAN+rVV10 single point of a molecule in our DFT code, with a search for lower electronic states, 2 runs (9 to 13 atoms): 42 to 43 s each on 8 vCPUs (AMD EPYC).", "rev-vdW-DF2 single point of a molecule in our DFT code, with a search for lower electronic states, 2 runs (9 to 13 atoms): 24 to 28 s each on 8 vCPUs (AMD EPYC).", "RPBE single point of a molecule in our DFT code, with a search for lower electronic states, 2 runs (9 to 13 atoms): 14 to 15 s each on 8 vCPUs (AMD EPYC).", "HSE06-D3(BJ) single point of a molecule in our DFT code, with a search for lower electronic states, 2 runs (9 to 13 atoms): 36 to 39 s each on 8 vCPUs (AMD EPYC).", "a run of our DFT code that needed more memory, 2 runs (9 to 13 atoms): 47 to 50 s each on 8 vCPUs (AMD EPYC).", "ωB97M-V single point of a molecule in our DFT code, with a search for lower electronic states, 2 runs (9 to 13 atoms): 16 to 18 s each on one H200.", "HSE06-D3(BJ) single point in our DFT code, with a search for lower electronic states (132 atoms): 18 s on one H100."]}